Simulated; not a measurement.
{"material": "amorphous SiO₂/largely crystalline HfO₂ with an oxide layer of 75% Sn and 25% Ce", "family": "dipole layers between amorphous silica and largely crystalline hafnia", "design": {"dopant": "Sn", "codopant": "Ce", "share": 25}, "added_cations_1e14_per_cm2": {"Ce": 1.81, "Sn": 5.44}, "method": "Learned potentials made this structure. NEP89 quenched the two films, and PET-MAD relaxed them, and then, with every mass set to 25 u, melted the middle of the stack at 5000 K, held it at 3200 K for 4.5 ps, cooled it to 1400 K in 9 ps and then to 100 K, and relaxed it. r²SCAN at 500 eV (PAW, Γ point, dipole correction) then relaxed it for up to 12 steps, towards 0.12 eV/Å. Atoms tagged 0 stayed where the potentials put them, and those tagged 2 moved as one body. The undoped stacks' and crystalline oxides' values were calculated beforehand in the DFT code, with the same PAW files. A threshold shift is the vacuum step of a blank, which is the same stack with a layer of HfO₂, less this stack's.", "check_against_measurements": "This method missed its check: for six elements, differences between mean shifts were 0.32 V off, where 0.25 was allowed and predicting no change gives 0.44. That supports a large change's direction, and not its size. The other quantities are unchecked. No measured shift was compared for Ce. No measured shift was compared for Sn.", "limits": "There is no silicon channel, gate metal or fixed charge, and the layer was put at the interface by hand. The potentials have no explicit long-range electrostatics. PET-MAD's energies favour large dipoles more than r²SCAN's do, so it probably exaggerates differences between layers. The slab's free faces can set its gap. The melt's height is fixed by an assumed volume for each oxide, which the added thickness mostly repeats.", "note": "This is one small glass. Its step scatters from glass to glass by 0.6 to 1.2 V, depending on the layer, so only the mean of many is a prediction. A state's shares are as the DFT code divides it among the atoms, and another division would give other shares.", "zero_of_the_shifts": "The blank only adds HfO₂ to HfO₂, which should shift nothing, yet its vacuum step lies 0.26 ± 0.05 V from that of the stack with no layer, for an unknown cause. So the zero of these shifts is unsure by about that much, and those from the blank were mostly more negative than the measured ones. This layer's mean shift is negative from the blank and positive from the stack with no layer, so the calculation doesn't show which way it moves a threshold.", "threshold_shift_of_all_cells_V": {"mean": -0.17, "standard_error": 0.061, "cells": 120, "mean_from_the_stack_with_no_layer": 0.108}, "r2SCAN": {"vacuum_step_hafnia_less_silica_eV": -1.619, "slab_gap_eV": 1.759, "highest_filled_state_shares": {"O": 0.94, "Si": 0.0, "Hf": 0.03, "Sn": 0.02, "Ce": 0.01}, "lowest_empty_state_shares": {"O": 0.04, "Si": 0.0, "Hf": 0.0, "Sn": 0.0, "Ce": 0.96}, "threshold_shift_V": 0.095, "largest_force_left_eV_per_angstrom": 0.055, "dopants": {"Ce": {"effective_coordination_number": 4.44, "oxygen_bond_angstrom": 2.195, "share_of_its_oxygens_on_Si": 0.25, "share_of_its_oxygens_on_Hf": 0.5}, "Sn": {"effective_coordination_number": 4.84, "oxygen_bond_angstrom": 2.016, "share_of_its_oxygens_on_Si": 0.32, "share_of_its_oxygens_on_Hf": 0.52}}, "Si_O_Si_bridges": 42, "oxygens_on_one_Si": 12, "O_O_bonds": 0}, "structure_from_the_learned_potentials": {"cell_angstrom": [10.5, 10.5, 29.0], "elements": "O Si Si O O O Si O O O O Si O Si Si O Si Si O O O Si Si O O O O O O O O O Si O O O Si Si O O O Si O O O O Si O Si O Si O O O O Si O O Si Si O O Si Si O O Si O Si O O O Hf O O Hf O O Hf O O O Hf Hf Hf O O Hf O O Hf O O Hf O O O Hf O O O O O O Hf Hf O O O O O O O O O O O Hf Hf O O O O O O Hf Hf O O Hf O O Hf Hf Hf O O O O Hf O Hf Hf Hf O Sn Ce Sn Sn O Sn O O O O O O O O O O O Ce O Sn O Sn O", "tags": "110111100111101011111011101101111001010000000011000001100111110010010000122122112221122122111222111111122111211212221221112122122211222221111221111111111111111111111111", "positions_angstrom": [[1.606, 2.517, 9.398], [1.956, 8.224, 9.204], [0.545, 3.571, 8.7], [2.624, 0.624, 11.154], [10.346, 4.408, 9.928], [8.515, 2.653, 11.44], [7.566, 4.791, 13.154], [4.433, 6.752, 5.113], [5.133, 9.379, 5.609], [7.412, 1.408, 8.692], [4.858, 5.499, 9.337], [9.633, 5.647, 10.75], [10.345, 1.449, 12.951], [8.955, 9.348, 6.75], [3.271, 9.611, 11.247], [5.259, 4.156, 5.169], [8.91, 0.625, 16.376], [0.546, 1.388, 14.444], [8.83, 9.722, 15.578], [3.321, 3.02, 11.48], [8.457, 5.341, 11.871], [8.358, 6.497, 8.004], [0.814, 7.988, 11.759], [8.562, 4.217, 14.282], [4.781, 9.775, 11.793], [4.256, 7.725, 7.551], [8.914, 6.516, 9.541], [0.335, 6.422, 11.558], [6.817, 6.023, 7.927], [6.469, 3.7, 12.475], [7.941, 0.378, 12.626], [2.375, 8.508, 12.106], [5.744, 1.276, 9.03], [9.848, 2.943, 7.726], [9.446, 10.3, 7.964], [3.239, 9.086, 9.709], [4.066, 5.213, 5.547], [2.913, 2.018, 10.274], [5.896, 3.523, 7.58], [5.955, 1.586, 5.654], [10.474, 4.151, 5.437], [6.244, 3.152, 6.034], [1.408, 8.662, 7.787], [2.59, 8.597, 5.546], [10.284, 9.016, 5.824], [8.441, 7.936, 7.324], [6.984, 2.99, 11.086], [10.375, 8.624, 12.884], [6.064, 0.06, 6.268], [7.864, 3.404, 5.847], [1.165, 8.214, 6.254], [2.559, 4.74, 5.1], [1.379, 4.453, 7.603], [6.082, 1.652, 10.704], [9.509, 0.596, 10.449], [1.242, 4.994, 6.051], [0.971, 6.608, 6.083], [2.494, 6.674, 9.129], [9.134, 1.228, 11.919], [8.483, 0.242, 9.231], [7.408, 9.636, 9.85], [6.938, 4.033, 9.844], [9.262, 3.897, 6.511], [3.867, 6.323, 8.34], [4.164, 1.775, 9.204], [5.434, 0.229, 7.767], [4.122, 8.143, 5.952], [0.711, 8.488, 10.207], [6.134, 4.733, 8.641], [9.126, 5.378, 7.153], [7.634, 10.082, 6.111], [3.843, 5.244, 7.146], [3.682, 2.316, 18.387], [5.564, 7.662, 22.084], [5.563, 10.385, 21.89], [0.382, 2.185, 18.629], [9.064, 7.661, 22.082], [7.316, 5.175, 23.845], [0.168, 7.416, 18.272], [7.223, 8.976, 20.017], [9.066, 10.385, 21.891], [0.313, 2.735, 23.895], [9.064, 3.882, 23.472], [9.134, 4.782, 19.788], [7.36, 2.458, 18.244], [3.813, 5.176, 23.845], [9.062, 2.411, 22.082], [5.457, 5.035, 16.018], [3.813, 7.984, 23.897], [7.314, 2.734, 23.9], [8.995, 10.021, 19.699], [3.562, 3.738, 19.884], [2.011, 6.254, 18.212], [9.065, 9.132, 23.474], [0.314, 7.984, 23.897], [0.315, 10.426, 23.848], [1.722, 2.53, 14.532], [3.897, 7.324, 18.137], [4.258, 0.999, 14.944], [3.918, 6.278, 16.314], [3.802, 6.26, 20.209], [7.444, 1.194, 16.675], [0.542, 8.971, 19.536], [0.313, 5.176, 23.845], [2.065, 3.882, 23.472], [7.248, 7.37, 18.524], [3.724, 8.92, 19.728], [3.268, 8.854, 17.008], [7.314, 10.424, 23.847], [3.862, 0.992, 20.249], [0.229, 4.946, 16.06], [9.066, 5.135, 21.888], [2.059, 0.937, 18.299], [2.065, 10.384, 21.89], [5.565, 5.136, 21.889], [5.565, 2.411, 22.085], [7.428, 0.967, 19.82], [5.565, 3.882, 23.472], [7.314, 6.547, 22.371], [4.951, 0.603, 17.904], [0.659, 7.896, 16.469], [0.26, 6.283, 20.195], [2.065, 2.41, 22.082], [0.241, 0.969, 20.26], [3.814, 2.735, 23.898], [3.814, 1.295, 22.373], [5.505, 4.684, 19.873], [7.315, 7.984, 23.899], [2.063, 5.136, 21.889], [2.064, 9.132, 23.473], [9.564, 0.592, 17.943], [5.66, 8.548, 18.103], [0.313, 6.546, 22.371], [5.565, 9.132, 23.474], [0.313, 1.296, 22.372], [2.064, 7.662, 22.081], [3.814, 10.426, 23.848], [7.034, 6.672, 16.411], [7.155, 4.066, 16.769], [2.157, 10.154, 19.824], [7.176, 7.986, 12.644], [7.313, 1.296, 22.374], [3.814, 6.547, 22.371], [5.479, 10.05, 19.647], [4.16, 3.627, 16.888], [6.744, 9.607, 11.725], [3.82, 2.434, 13.517], [4.641, 10.005, 16.219], [10.421, 8.726, 14.861], [5.826, 9.075, 14.99], [8.741, 5.257, 16.01], [5.557, 2.915, 18.865], [9.22, 3.274, 18.269], [1.081, 10.385, 14.733], [5.533, 5.884, 18.27], [7.422, 3.805, 20.005], [8.907, 8.517, 18.274], [4.154, 4.242, 14.498], [7.365, 6.282, 20.216], [9.07, 5.984, 18.066], [9.925, 1.683, 15.635], [0.436, 3.714, 20.048], [2.216, 4.62, 16.068], [1.848, 3.398, 17.893], [7.158, 7.711, 14.604], [6.54, 5.743, 14.079], [2.026, 5.034, 19.852], [9.068, 7.081, 14.861]]}, "structure_after_r2SCAN": {"cell_angstrom": [10.5, 10.5, 29.0], "elements": "O Si Si O O O Si O O O O Si O Si Si O Si Si O O O Si Si O O O O O O O O O Si O O O Si Si O O O Si O O O O Si O Si O Si O O O O Si O O Si Si O O Si Si O O Si O Si O O O Hf O O Hf O O Hf O O O Hf Hf Hf O O Hf O O Hf O O Hf O O O Hf O O O O O O Hf Hf O O O O O O O O O O O Hf Hf O O O O O O Hf Hf O O Hf O O Hf Hf Hf O O O O Hf O Hf Hf Hf O Sn Ce Sn Sn O Sn O O O O O O O O O O O Ce O Sn O Sn O", "tags": "110111100111101011111011101101111001010000000011000001100111110010010000122122112221122122111222111111122111211212221221112122122211222221111221111111111111111111111111", "positions_angstrom": [[1.575, 2.464, 9.334], [2.002, 8.263, 9.181], [0.545, 3.571, 8.7], [2.741, 0.73, 11.147], [10.419, 4.438, 9.928], [8.57, 2.68, 11.319], [7.626, 4.787, 12.973], [4.433, 6.752, 5.113], [5.133, 9.379, 5.609], [7.42, 1.465, 8.651], [4.859, 5.497, 9.336], [9.707, 5.7, 10.689], [10.448, 1.525, 12.775], [8.955, 9.348, 6.75], [3.303, 9.677, 11.219], [5.259, 4.156, 5.169], [9.023, 0.754, 15.99], [0.762, 1.485, 14.198], [8.991, 9.846, 15.213], [3.345, 3.189, 11.241], [8.502, 5.365, 11.736], [8.358, 6.497, 8.004], [0.825, 8.071, 11.663], [8.629, 4.194, 14.072], [4.812, 9.768, 11.765], [4.256, 7.725, 7.551], [8.989, 6.564, 9.498], [0.381, 6.491, 11.532], [6.817, 6.023, 7.927], [6.51, 3.676, 12.376], [7.965, 0.482, 12.568], [2.377, 8.579, 12.058], [5.755, 1.305, 8.975], [9.848, 2.943, 7.726], [9.446, 10.3, 7.964], [3.249, 9.169, 9.679], [4.066, 5.213, 5.547], [2.934, 2.07, 10.156], [5.896, 3.523, 7.58], [5.955, 1.586, 5.654], [10.474, 4.151, 5.437], [6.244, 3.152, 6.034], [1.408, 8.662, 7.787], [2.59, 8.597, 5.546], [10.284, 9.016, 5.824], [8.441, 7.936, 7.324], [7.032, 2.97, 10.993], [10.349, 8.797, 12.69], [6.064, 0.06, 6.268], [7.864, 3.404, 5.847], [1.165, 8.214, 6.254], [2.559, 4.74, 5.1], [1.379, 4.453, 7.603], [6.068, 1.668, 10.663], [9.522, 0.595, 10.381], [1.242, 4.994, 6.051], [0.971, 6.608, 6.083], [2.523, 6.708, 9.159], [9.186, 1.265, 11.828], [8.47, 0.276, 9.182], [7.368, 9.708, 9.788], [6.983, 4.047, 9.801], [9.262, 3.897, 6.511], [3.867, 6.323, 8.34], [4.183, 1.819, 9.112], [5.434, 0.229, 7.767], [4.122, 8.143, 5.952], [0.727, 8.551, 10.131], [6.134, 4.733, 8.641], [9.126, 5.378, 7.153], [7.634, 10.082, 6.111], [3.843, 5.244, 7.146], [3.765, 2.413, 17.914], [5.637, 7.74, 21.618], [5.635, 10.463, 21.424], [0.462, 2.278, 18.123], [9.136, 7.739, 21.616], [7.388, 5.253, 23.379], [0.25, 7.486, 17.908], [7.293, 9.044, 19.592], [9.139, 10.463, 21.425], [0.386, 2.812, 23.429], [9.136, 3.96, 23.006], [9.196, 4.822, 19.354], [7.399, 2.535, 17.814], [3.885, 5.254, 23.379], [9.134, 2.489, 21.616], [5.538, 5.186, 15.645], [3.885, 8.062, 23.431], [7.386, 2.812, 23.435], [9.07, 10.093, 19.278], [3.638, 3.817, 19.434], [2.105, 6.351, 17.797], [9.138, 9.209, 23.008], [0.387, 8.062, 23.431], [0.387, 10.504, 23.382], [1.92, 2.634, 14.23], [3.958, 7.451, 17.669], [4.447, 1.07, 14.548], [3.963, 6.396, 15.871], [3.883, 6.334, 19.766], [7.561, 1.359, 16.17], [0.623, 9.056, 19.125], [0.385, 5.254, 23.379], [2.137, 3.959, 23.006], [7.321, 7.476, 18.111], [3.776, 9.02, 19.226], [3.43, 8.968, 16.481], [7.386, 10.502, 23.382], [3.936, 1.074, 19.777], [0.319, 4.996, 15.719], [9.138, 5.213, 21.422], [2.137, 1.02, 17.817], [2.137, 10.462, 21.424], [5.637, 5.214, 21.423], [5.637, 2.489, 21.619], [7.466, 1.032, 19.388], [5.637, 3.96, 23.006], [7.386, 6.625, 21.906], [5.106, 0.728, 17.454], [0.901, 7.96, 16.14], [0.336, 6.348, 19.749], [2.137, 2.488, 21.617], [0.331, 1.073, 19.787], [3.886, 2.813, 23.432], [3.886, 1.373, 21.907], [5.576, 4.79, 19.417], [7.387, 8.061, 23.433], [2.135, 5.213, 21.423], [2.137, 9.209, 23.007], [9.582, 0.669, 17.567], [5.757, 8.683, 17.642], [0.385, 6.624, 21.905], [5.637, 9.21, 23.008], [0.385, 1.374, 21.906], [2.136, 7.74, 21.615], [3.886, 10.503, 23.383], [7.121, 6.812, 16.058], [7.208, 4.206, 16.452], [2.226, 10.268, 19.363], [7.381, 8.007, 12.338], [7.385, 1.374, 21.908], [3.886, 6.625, 21.905], [5.562, 10.152, 19.204], [4.266, 3.731, 16.443], [6.768, 9.695, 11.679], [4.036, 2.566, 13.176], [4.864, 10.085, 15.79], [10.61, 8.851, 14.631], [6.096, 9.241, 14.532], [8.85, 5.313, 15.716], [5.616, 3.017, 18.44], [9.274, 3.351, 17.826], [1.295, 10.485, 14.468], [5.57, 6.015, 17.826], [7.488, 3.858, 19.575], [9.0, 8.587, 17.858], [4.244, 4.418, 14.105], [7.415, 6.334, 19.766], [9.146, 6.067, 17.677], [10.176, 1.792, 15.425], [0.525, 3.788, 19.567], [2.322, 4.736, 15.604], [1.95, 3.5, 17.446], [7.381, 7.786, 14.285], [6.643, 5.818, 13.808], [2.113, 5.095, 19.389], [9.251, 7.135, 14.625]]}, "run_times": ["melt and quench of 2 cells with the learned potential PET-MAD, 64 runs (168 atoms): 2,030 to 7,468 s each on 4 vCPUs (AMD EPYC, Intel Xeon).", "r²SCAN relaxation, 128 runs (168 atoms): 374 to 7,427 s each on 16 vCPUs (AMD EPYC, Intel Xeon).", "HSE06 single point, 3 runs (168 atoms): 549 to 1,929 s each on 16 vCPUs (AMD EPYC, Intel Xeon)."]}